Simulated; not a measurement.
{"formula": "BaAg2SiTeS3", "space_group": "P1", "property": "band gap", "method": {"name": "HSE06, without phonons or spin–orbit coupling, but for the values that name the coupling", "program": "dft", "known_error": "In our tests on 80 compounds of Cu or Ag, HSE06 missed the measured gap by 0.35 eV on average, and was usually too narrow."}, "notes": ["The change that spin–orbit coupling makes to the gap is from HSE06 made self-consistent with it.", "Coordinates of k are in the reciprocal axes of the conventional cell."], "values": {"band_gap_eV": 1.77, "gap_type": "direct", "valence_top_at": "zone-boundary point k = (0.5, 0.5, −0.5)", "conduction_bottom_at": "zone-boundary point k = (0.5, 0.5, −0.5)", "least_direct_gap_eV": 1.77, "band_gap_with_spin_orbit_eV": 1.76, "least_direct_gap_with_spin_orbit_eV": 1.76}, "structure": {"cell": {"a": 6.294, "b": 6.235, "c": 6.423, "alpha": 113.77, "beta": 112.93, "gamma": 98.47}, "sites": [["Ag", "1a", 0, 0, 0], ["Ag", "1a", 0.3609, 0.412, 0.0273], ["Ba", "1a", 0.6684, 0.2293, 0.5487], ["Si", "1a", 0.117, 0.6631, 0.4705], ["Te", "1a", 0.4924, 0.0067, 0.8946], ["S", "1a", 0.1164, 0.6664, 0.1397], ["S", "1a", 0.1537, 0.3329, 0.4772], ["S", "1a", 0.8033, 0.7265, 0.4958]], "relaxed_in": "r²SCAN+rVV10", "starting_structure": "a calculated one from the Open Quantum Materials Database"}, "ground_state": {"method": "r²SCAN+rVV10", "program": "dft", "energy_above_hull_meV_per_atom": 85, "band_gap_eV": 1.23, "band_gap_with_spin_orbit_eV": 1.22, "magnetic_order": "none"}, "run_times": {"this_property": ["HSE06 single point with band energies, 2 runs (8 atoms): 11 s (3×3×3 k-mesh, bands at 1 k-point) and 28 s (80 k-points, bands at 5 k-points) on 16 vCPUs (AMD EPYC).", "HSE06+SOC single point with band energies (8 atoms, 3×3×3 k-mesh, bands at 1 k-point): 67 s on 16 vCPUs (AMD EPYC).", "Together these used 28 vCPU-minutes."]}}